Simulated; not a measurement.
{"formula": "ZrO2", "space_group": "Pnma", "property": "relaxed structure and formation energy", "method": {"name": "r²SCAN", "program": "dft", "known_error": "On oxides and halides in our tests, it missed measured formation enthalpies by 0.07 eV per atom and volumes by 1% on average. Its competing phases and elements may have used one too. Put on one zero, their energies agreed within 0.13 meV per atom in nine of ten, but about one magnetic run in fifty ended in another state."}, "notes": ["A learned potential took the relaxation's first steps, and DFT finished it. No distortion of lower symmetry was looked for, except any that an order of spins or orbitals brings, so the crystal may be unstable against one.", "The hull is built from a list of measured and predicted phases of these elements, in the same method. Most of those were relaxed by a learned potential and then loosely by DFT, which in a few left the potential's cell as it was.", "In our tests the cohesive energies of 22 transition metals missed by 0.4 eV per atom on average, and a compound carries its elements' errors in proportion.", "A label such as O1 counts that element's sites, in the structure's order.", "The formation energy is relative to ω-Zr (lower in r²SCAN than its usual form) and O₂ molecules.", "The gap in r²SCAN is typically 20 to 30% too narrow, by our tests."], "caution": "Some of these results are doubtful; see the notes after them.", "structure": {"cell": {"a": 10.593, "b": 3.491, "c": 3.836}, "sites": [["Zr", "4c", 0.134, 0.25, 0.086], ["O", "4c", 0.2173, 0.25, 0.595], ["O", "4c", 0.4604, 0.25, 0.7077]], "relaxed_in": "r²SCAN", "before_relaxation": {"source": "a calculated one from the Open Quantum Materials Database", "space_group": "Pnma", "cell": {"a": 10.595, "b": 3.491, "c": 3.865}, "sites": [["Zr", "4c", 0.1345, 0.25, 0.0812], ["O", "4c", 0.2184, 0.25, 0.5907], ["O", "4c", 0.4613, 0.25, 0.7119]]}}, "values": {"formation_energy_eV_per_atom": -3.721, "energy_above_hull_meV_per_atom": 21, "cohesive_energy_eV_per_atom": 7.51, "band_gap_eV": 4.71, "gap_is_direct": true, "least_direct_gap_eV": 4.71, "density_g_per_cm3": 5.77, "volume_Å3_per_atom": 11.82, "magnetic_order": "none", "dimensions_of_bonding": 3, "is_polar": false, "nearest_neighbours_Å": {"Zr–O": 2.06}, "neighbours": {"Zr": "7 O at 2.06 to 2.35 Å", "O1": "4 Zr (1 at 2.08, 1 at 2.14 and 2 at 2.35 Å)", "O2": "3 Zr (2 at 2.06 and 1 at 2.16 Å)"}, "shortest_distances_of_other_pairs_Å": {"Zr–Zr": 3.4}, "lowest_mixture_of_other_formulas": [{"formula": "Zr7O13", "space_group": "P-1", "share_of_atoms": 0.952, "formation_energy_eV_per_atom": -3.545, "structure_is_by_analogy": true}, {"formula": "O2", "space_group": "C2/m", "share_of_atoms": 0.048, "formation_energy_eV_per_atom": -0.028, "structure_is_from": "the Materials Project"}], "energy_above_that_mixture_meV_per_atom": -344}, "measured": ["Measured on ZrO2 (P21/c): band gap 5.5 eV.", "Measured on ZrO2 (phase not stated): band gap 5.8 eV.", "Measured on ZrO2 (phase not stated): band gap 5.7 eV (approximate).", "Measured on ZrO2 (phase not stated): cohesive energy 7.573 eV per atom (heats of formation).", "Measured on ZrO2 (monoclinic, P21/c): cohesive energy 7.562 eV per atom (0 K).", "Measured on ZrO2 (baddeleyite, P21/c): density 5.69 g/cm³.", "Measured on ZrO2 (phase not stated): density 6.1 g/cm³ (ceramic, approximate value).", "Measured on ZrO2 (phase not stated): density 6.1 g/cm³ (ceramic, hot isostatically pressed).", "Measured on ZrO2 (phase not stated): formation enthalpy -3.8047 eV/atom (298 K).", "Measured on ZrO2 (baddeleyite, P21/c): formation enthalpy -258.2 kcal/mol.", "Measured on ZrO2 (phase not stated): formation enthalpy -258.2 kcal/mol (298 K).", "Measured on ZrO2 (monoclinic, P21/c): smallest direct gap 5.3 eV (electron energy loss spectroscopy).", "Measured on ZrO2 (P21/c): volume 11.72 Å³/atom (diffraction).", "Measured on ZrO2 (P21/c): volume 11.70 Å³/atom (diffraction)."], "notes_on_the_results": {"notes": ["Through its 7 O, Zr shares edges with 8 Zr, and corners with 2 Zr.", "The crystal lies 21 meV per atom above another structure of this formula, a measured one (COD 2300296) in space group P2_1/c. That structure has a formation energy of −3.742 eV per atom and 11.8 Å³ per atom, and is listed with 12 atoms in its primitive cell. On its own mesh of k-points, that structure's gap is 4.2 eV in r²SCAN.", "No moments survive from a start with parallel spins.", "The band gap is direct, at Γ."]}, "run_times": {"relaxation_and_ground_state": ["The learned potential PET-MAD, first guess at the structure, which DFT may not use (12 atoms): 14 s on 4 vCPUs (AMD EPYC).", "r²SCAN single point, 2 runs (12 atoms): 11 s (270 k-points) and 12 s (72 k-points, spin-polarised) on 4 vCPUs (AMD EPYC).", "r²SCAN relaxation (12 atoms, 72 k-points, 6 steps): 13 s on 4 vCPUs (AMD EPYC).", "r²SCAN single point with band energies, 2 runs (12 atoms, 72 k-points): 6 s (bands at 4 k-points) and 14 s (bands at 110 k-points) on 4 vCPUs (AMD EPYC).", "Together these used 4.7 vCPU-minutes."]}}